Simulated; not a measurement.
{"formula": "C16H12K2O6", "space_group": "P2_1/c", "property": "point defect", "of": {"defect": "S on O's site", "site": ["O", "4e", 0.4186, 0.2395, 0.4211]}, "method": {"name": "r²SCAN+rVV10 supercell at one k-point, searched from several starting structures in PBEsol, corrected for its size, and set against HSE06's band edges", "program": "VASP 6.6.1, with our DFT code for the band edges and the permittivity, and pydefect 0.10.1 for the correction"}, "notes": ["Charges from +2 to −2 were calculated, in a supercell of 216 atoms whose images lie 11.2 Å apart. There, at one mean-value k-point, away from Γ, VASP relaxed 17 defect structures with PBEsol, and then, with r²SCAN+rVV10, the best at each charge that the defect held. A relaxation stops, often at its first step in the second functional, once it is predicted to gain under 4 meV more in the first or 8 meV in the second, and that gain is counted. One that runs out of steps may have up to 50 meV left. The size correction (after Kumagai and Oba) uses a static permittivity of 3.1 to 4.4 by axis. Of three sites it is on the one that is lowest at a charge of 0, by 1.00 and 1.09 eV in PBEsol. Its other charges were started only there, and on another site its levels may differ.", "The remaining notes are on the crystal's structure and ground state.", "The gap in r²SCAN+rVV10 is typically 20 to 30% too narrow, by our tests."], "caution": "Some of these results are doubtful; see the notes after them.", "values": {"host_band_gap_eV": 4.7, "stable_charges": [0], "transition_levels": [], "formation_energy_with_fermi_level_at_valence_band_top_eV": {"+1": -0.07, "0": -0.3}, "formation_energy_with_fermi_level_in_mid_gap_eV": -0.3, "growth_for_these_energies": {"chemical_potentials_from_elements_at_0_K_eV": {"S": -0.3, "O": -2.56}, "in_equilibrium_with": ["the phases into which the crystal would decompose, in its place", "elemental C", "solid CH₄ from the Materials Project", "solid H₂O from the Materials Project", "solid K₄(CO₃)₂·3H₂O from the Materials Project", "solid KSH from the Materials Project"]}}, "structure": {"cell": {"a": 18.119, "b": 3.916, "c": 11.206, "beta": 108.36}, "sites": [["K", "4e", 0.0613, 0.1816, 0.1496], ["H", "4e", 0.1917, 0.7118, 0.2439], ["H", "4e", 0.2321, 0.1177, 0.6132], ["H", "4e", 0.3221, 0.5962, 0.7471], ["H", "4e", 0.362, 0.1891, 0.1178], ["H", "4e", 0.4356, 0.6427, 0.5472], ["H", "4e", 0.492, 0.2308, 0.1055], ["C", "4e", 0.1225, 0.7137, 0.9236], ["C", "4e", 0.2022, 0.5956, 0.9281], ["C", "4e", 0.2288, 0.6548, 0.8255], ["C", "4e", 0.2515, 0.0712, 0.5326], ["C", "4e", 0.3015, 0.5457, 0.8263], ["C", "4e", 0.3249, 0.1822, 0.5353], ["C", "4e", 0.3492, 0.1301, 0.4304], ["C", "4e", 0.4678, 0.068, 0.0228], ["O", "4e", 0.0805, 0.6559, 0.3218], ["O", "4e", 0.1012, 0.674, 0.0197], ["O", "4e", 0.4186, 0.2395, 0.4211]], "relaxed_in": "r²SCAN+rVV10", "starting_structure": "a measured one from the Crystallography Open Database"}, "ground_state": {"method": "r²SCAN+rVV10", "program": "our DFT code", "energy_above_hull_meV_per_atom": 178, "magnetic_order": "none"}, "notes_on_the_results": {"notes": ["Its formation energy is below zero at every Fermi level, so either the crystal takes up this defect in bulk, or a competing phase that would limit it isn't listed.", "Aligned by the mean electrostatic potential, HSE06's valence-band top lies 0.40 eV below r²SCAN+rVV10's, and its conduction-band bottom 0.39 eV above r²SCAN+rVV10's, whose gap is 3.91 eV with the supercell's settings. Unless it is said below, a deep level stays put while those edges move, so its depth changes by that edge's shift.", "The defect is neutral at every Fermi level, with no level in the gap. No positive state was found to be stable in the gap (though the crossing (+1/0) lies only 0.23 eV inside the valence band).", "At a charge of 0, it has 2 C at 1.73 to 1.79 Å, where O had 2 C at 1.36 to 1.42 Å, and lies 0.5 Å off the site.", "By these energies the crystal can't form from H₂ and O₂ at 1000 K and 1 bar (−0.71 eV for H and −1.10 eV for O), so, of the growths that its competing phases allow, the one that needs the least of those gases is taken, whether or not it is the best. These energies put the crystal 178 meV per atom above its competing phases of other formulas, so it is taken as level with them, which narrows the chemical potentials' range or fixes them.", "No growth is in equilibrium with so unstable a crystal. Its own atoms' chemical potentials are on average 0.18 eV higher than those that are used, and one element's may be many times that, which would shift the formation energies, but not the levels.", "At a charge of +1, where it isn't stable, the last carriers may be the band's own, which only so small a cell holds near the defect. An electron that might trap itself beside it wasn't sought. Only the nearest neighbours are listed, so longer bonds may be left out. HSE06 often makes so wide a gap too narrow, by a few tenths of an eV or, in the widest, by over 2 eV, so levels may lie further from one edge or both than is given, and one just inside the true gap may be missed. The edges' error also passes into the formation energies of charged states, and of those with a shallow or localised carrier."], "on_the_method": {"known_error": "This sort of defect wasn't checked systematically, but donors' levels deeper than 0.1 eV were 0.4 eV from measured ones on average, and anion vacancies' 0.6 eV; formation energies were 0.5 eV off for Schottky and Frenkel pairs, nearly all in halides, and a like calculation of neutral oxygen vacancies was 0.8 eV off."}}, "run_times": {"this_property": ["Our DFT code, r²SCAN single point, 2 runs (72 atoms): 9 s (18 k-points) and 20 s (60 k-points) on 16 vCPUs (AMD EPYC).", "Our DFT code, r²SCAN single point with band energies, 3 runs (72 atoms): from 15 s (18 k-points, bands at 11 k-points) to 22 s (18 k-points, bands at 37 k-points) on 16 vCPUs (AMD EPYC), summing to 52 s.", "Our DFT code, HSE06 single point with band energies (72 atoms, 10 k-points, bands at 1 k-point): 3.0 min on 32 vCPUs (AMD EPYC).", "Our DFT code, r²SCAN DFPT Γ-point phonons, permittivity and Born charges with their ground state (72 atoms, 18 k-points, further k-points of its own for the field's response): 4.6 min on 16 vCPUs (AMD EPYC).", "pydefect, finite-size charge corrections, 13 runs: 3 to 5 s each on 4 vCPUs, summing to 54 s.", "Its runs, timed or not, include those on the perfect crystal, and any on an element, but not those behind its hull of competing phases."]}}